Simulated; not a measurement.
{"fragment": "cyclo[C(CC)CCHCHCH]", "formula": "C7H3", "face": "RuAl(110)", "about": "Part of a network of reactions for the thermal atomic layer deposition of RuAl on itself. The slab was cut from the crystal at rev-vdW-DF2's lattice (a = 2.993 Å), and is 6.3 Å thick, with its lowest 50% of atoms held and Al and Ru outermost. In rev-vdW-DF2 its surface energy is 42% above that of the lowest face that was tried, (100), at chemical potentials midway between those of the film's equilibria with its two neighbouring solids. In rev-vdW-DF2's tests of this slab with Cl, CO and an adatom, a finer k-mesh than the energies' moved an energy of adsorption by up to 0.007 eV (0.4%), a wider cell (where the site was the same) by 0.01 eV (0.6%), and more held layers by 0.05 eV (2.7%), where the percentages are of those energies' mean size. The clean slab has no moment in rev-vdW-DF2, but r²SCAN+rVV10 has a magnetic state that is 1 meV an atom lower, which isn't used.", "method": "Plane-wave PAW DFT. rev-vdW-DF2 made the structures and vibrations, from starts that learned potentials proposed, and r²SCAN+rVV10, optB88-vdW and RPBE are single points on those structures. optB88-vdW is close kin to rev-vdW-DF2, so their agreement shows little, and RPBE has no dispersion, so it binds large fragments too weakly. A star marks what is adsorbed. Each fragment is alone in its cell on a clean face, where a film that grows is crowded and rough. Energies are electronic, with no zero-point energy unless they say so. The slab is Al32Ru32, with its lowest 32 atoms held, in a cell of 1.01 nm² by 22.5 Å, with a dipole correction. Its k-mesh is 2×2 shifted for structures and 3×3 for energies, which are extrapolated from a Gaussian smearing of 0.2 eV. Each energy had a search for lower electronic states. rev-vdW-DF2's also tested for a magnet, and the other methods have spin only where it found one. Free molecules and solids were relaxed in rev-vdW-DF2 too, in cells and meshes of their own, and each method has one cutoff for them and the slab. Atoms count as bonded within 1.22 times the sum of their covalent radii plus 0.1 Å, and hollows of different stacking aren't told apart. Wavenumbers are with the slab held still, so by the reduced mass the stretch of a bond to one of its atoms is too low, by up to about half where that atom is much the lighter.", "search": "The learned potential PET-MAD relaxed 112 starts, which were made by docking it at random sites. It then tried 96 changes to the lowest. Another learned potential relaxed 144 more starts. DFT relaxed 5 of the proposed structures.", "known_errors": ["Against 9 binding energies of H, O and small molecules on Ru, Rh and Ir, derived from measurements, the mean absolute error was 0.33 eV (29% of the mean size) in rev-vdW-DF2, 0.49 (43%) in r²SCAN+rVV10, 0.33 (29%) in optB88-vdW and 0.29 (25%) in RPBE. In rev-vdW-DF2, all of them were too strong. RPBE's error is mostly that of NH₃ and two alkanes, which it binds too weakly or not at all. In rev-vdW-DF2, 7 differences between them of over 0.2 eV (0.61 on average) were 25% off, and 100% had the right sign. So rev-vdW-DF2 missed our pass mark (0.2 eV and 25%, with differences under 50% off and 85% right in sign). Trends between faces are barely tested. No measured case had a halogen, a precursor or a large ligand, or was on Mo or a compound.", "A random 75 early fragments were searched again, about three times as hard and from another seed. In rev-vdW-DF2 that found a state over 0.1 eV lower (3% of a mean formation energy) in 6 of them, by at most 0.8 eV. The larger ones among them had had about 50 to 65 starts on PET-MAD, where later ones have 112."], "first_starts_that_became_something_else_on_PET-MAD": {"[C]1[C][C]2[CH][CH][CH][C]12*": 2, "CCHCC(CH)CC* + H*": 2, "cyclo[C(CC)CCHCHC]* + H*": 1, "cyclo[C(CC)CCCHCH]* + H*": 1, "others": 2}, "formation_energy_eV": {"reaction": "7 CH4(g) → cyclo[C(CC)CCHCHCH]* + 12.5 H2(g)", "rev-vdW-DF2": 7.97, "r²SCAN+rVV10": 8.76, "optB88-vdW": 8.18, "RPBE": 10.19, "range": "2.22 eV, 25% of their mean size (0.79 eV without RPBE)", "signs": "agree"}, "in_rev-vdW-DF2": {"bonded": "C to 1 Al and 2 Ru; C to 1 Al and 1 Ru (×2); C to 2 Ru; C to 1 Ru (×3)", "bonds_to_the_slab_Å": {"C1–Ru(s)": [1.92, 2.16], "C1–Al(s)": [2.15], "C2–Al(s)": [2.19], "C2–Ru(s)": [2.2], "C3–Ru(s)": [2.28], "C3–Al(s)": [2.5], "C4–Ru(s)": [2.1, 2.2], "C5–Ru(s)": [2.23], "C7–Ru(s)": [2.25], "C9–Ru(s)": [2.26]}, "own_bonds_Å": {"C1–C2": 1.33, "C2–C3": 1.44, "C3–C4": 1.5, "C4–C5": 1.47, "C5–C7": 1.43, "C3–C9": 1.44, "C7–C9": 1.43}, "bader_charge_e": -1.59, "bader_charges_e": {"C1": -0.6, "C2": -0.43, "C3": -0.09, "C4": -0.31, "C5": -0.16, "C7": -0.1, "C9": -0.11}, "work_function_eV": {"clean": 4.91, "with_it": 4.45}, "d_band_centre_of_the_bonded_atoms_when_clean_eV": -0.83, "largest_move_of_a_slab_atom_Å": 0.42, "wavenumbers_cm-1": "170 182 234 297 325 345 370 438 472 564 570 613 639 780 830 844 879 904 1003 1030 1067 1124 1175 1284 1352 1369 1535 3062 3113 3126", "poses_and_their_eV_above_it_on_the_structures_mesh": [["C to 1 Al and 2 Ru; C to 1 Al and 1 Ru (×2); C to 2 Ru; C to 1 Ru (×3)", 0.0], ["C to 1 Al and 2 Ru (×3); C to 1 Al; C to 1 Ru", 0.31], ["C to 1 Al and 2 Ru (×2); C to 2 Al and 1 Ru; C to 1 Ru (×4)", 0.33], ["C to 1 Al and 2 Ru; C to 1 Al and 1 Ru (×2); C to 1 Al; C to 1 Ru", 0.53]], "structure_Å": "C1 0.00 0.00 1.28; C2 0.07 -1.28 1.65; C3 1.15 -2.17 2.00; C4 2.61 -1.94 1.73; C5 3.24 -3.18 2.18; H6 4.31 -3.31 2.34; C7 2.25 -4.15 2.54; H8 2.45 -5.15 2.93; C9 0.97 -3.54 2.41; H10 0.02 -3.98 2.70; Al(s) 1.18 -1.00 -0.21; Ru(s) 0.19 1.45 0.04; Ru(s) -1.49 -1.05 0.12; Ru(s) 1.97 -3.56 0.38; Ru(s) 3.65 -1.08 0.12"}, "run_times": ["a search for a fragment's poses with the learned potential PET-MAD (74 atoms): 537 s on 16 vCPUs (AMD EPYC).", "relaxations with a learned potential, and not DFT (74 atoms): 27 s on one shared H100.", "rev-vdW-DF2 relaxation of a slab, 6 runs (64 to 74 atoms): 22 to 196 s each on 16 vCPUs (AMD EPYC, Intel Xeon).", "rev-vdW-DF2 single point on a slab, with a search for lower electronic states, 3 runs (64 to 74 atoms): 40 to 566 s each on 16 vCPUs (AMD EPYC, Intel Xeon).", "r²SCAN+rVV10 single point on a slab, with a search for lower electronic states, 2 runs (64 to 74 atoms): 60 to 87 s each on 16 vCPUs (AMD EPYC).", "optB88-vdW single point on a slab, with a search for lower electronic states, 2 runs (64 to 74 atoms): 32 to 61 s each on 16 vCPUs (AMD EPYC, Intel Xeon).", "RPBE single point on a slab, with a search for lower electronic states, 2 runs (64 to 74 atoms): 22 to 37 s each on 16 vCPUs (Intel Xeon).", "rev-vdW-DF2 force constants of an adsorbate by finite differences in the DFT code, 2 runs (74 atoms): 370 to 379 s each on 16 vCPUs (AMD EPYC, Intel Xeon)."]}